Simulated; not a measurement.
{"title": "A matched pair for the selective deposition of Mo: MoCl₅, with EtI as the inhibitor, on Mo(110) and on Si₃N₄", "precursor": "MoCl₅ [molybdenum pentachloride]", "inhibitor": "EtI [iodoethane]", "co-reactant": "H₂ [hydrogen]", "series": ["Selective deposition: MoCl₅ [molybdenum pentachloride], after each inhibitor, on two surfaces. The first is bare Mo(110), and the second is amorphous Si₃N₄ with 4.3 NH₂ and 4.3 NH per nm²"], "method": "Plane-wave PAW DFT, on periodic slabs. Learned potentials quenched any glass and proposed the poses and paths, and r²SCAN+rVV10 refined the lowest, so it gives the structures, bond lengths and charges. The other functionals' energies are single points on those structures, with hybrids only where the slab has a gap. A lower pose or path may exist, and only a few sorts of first reaction were searched. On a layer those were up to three sorts at what is left of the surface, and one attack on the inhibitor.", "known_errors": "Such calculations failed our test of whether they predict a measured selectivity. A kinetic rule, which we fixed beforehand, turned their energies into a call of growth on one surface, on the other, or with no selectivity. It was right for 22 of 50 published cases (44%), where always saying “no selectivity” is right for 25. Of the 25 selective cases it got 6 and had 3 backwards, and it called 9 of the other 25 selective. Where all the functionals agreed it was right for 19 of 38. On 24 further cases it got 11, as does that same guess. This tests the slabs, the energies and that rule together, and says nothing of any one energy's accuracy. The simpler comparisons of rates that are given here weren't tested themselves, and neither they nor the methods' agreement should be read as a forecast of whether or where a film grows. Each surface is one small, ideal patch, which is taken to stay as it is. A rate is that of the most reactive site that was found, however scarce, so a face with few such sites can seem as reactive as one with many. Steps, grain boundaries, dirt, later reactions, the precursor's decomposition in the gas and the growth of nuclei are left out, so a ratio of first steps' rates isn't a film's selectivity. This method's transition states missed our check against measurements: r²SCAN+rVV10 put 18 of 19, mostly of small molecules on silicon and metals, lower against the gas than experiments do, and was off by 0.38 eV on average (76% of their mean size, or 3.7 decades in a rate at 250 °C), and rev-vdW-DF2 by 0.30 eV (59%). A second check judged r²SCAN+rVV10's mean errors by pass marks that we fixed beforehand. Its measurements are mostly of small molecules, and its desorptions mostly of weakly bound ones, near 200 K. The 55 free-energy barriers to desorption from metals were 22% off, mostly too high, which passes, but is no better than guessing one value for all (rev-vdW-DF2 was 30% off, mostly too low, and misses). Without Au and Ag r²SCAN+rVV10's error is 32%, which would miss. The 31 on bare oxides and graphite were 18% off, which passes (rev-vdW-DF2 was 29% off, and misses). The 20 prefactors of desorption were 1.5 decades off, mostly too high, which only just passes, but is no better than guessing one value for all. The 16 free-energy barriers to a first reaction on metals were 26% off, mostly too low, which misses (rev-vdW-DF2 was 26% off, mostly too low, and misses). The 14 free-energy barriers to a layer's decomposition on metals were 51% off, mostly too high, which misses, and is no better than guessing one value for all (rev-vdW-DF2 was 50% off, and misses). The worst was four times too high, in a perfect layer that left its fragments no free site, and 3 more layers gave no value. The 10 chances that a precursor reacts at a collision were 4.2 decades off, too high in 8, which misses, and is no better than guessing one value for all (rev-vdW-DF2 was 4.0 decades off, too high in 8, and misses). About half of those references are our estimates from the dose that saturates a face, whereas the calculation is for its best site. The 12 chances that H₂ or CH₄ reacts at a collision with a metal were 1.6 decades off, too high in 12, which passes (rev-vdW-DF2 was 1.0 decades off, too high in 10, and passes). The 43 full layers' densities were 27% off, which misses. On metals the outcome was right for 42 of 43 molecules that react on heating, and 18 of 27 that leave whole, which misses. Another 5 of its slowest cases hadn't ended. No rate was checked for a precursor of Mo, Ru or Hf, on a native oxide, or for any precursor on a layer. The Si₃N₄ slab isn't in its lowest form. The values here count from the slab as it was prepared, unless they say otherwise.", "definitions": "Energies are electronic ones, in eV, with no zero-point term. A binding energy, a top and a reaction energy count from the surface and the molecule apart, and are negative where they lie lower. A reaction's top is its highest saddle, or what stands in for one, and its products may lie higher still. Its barrier is that top above the whole molecule's bound state, as it's given. No barrier was searched between that state and the gas or a path's start, so the desorption barrier is taken as the binding's size. A reaction's values are those of the site where its path was followed, and its product may lie lower at another. A table of the fastest reaction's rates takes each method's own fastest at each temperature. But on a layer each reaction's way in from the gas was followed too, and gives the top where it's the harder step. A layer's loss counts from the intact layer, with any co-reactant apart. It's that of one of the better-held molecules, so a weaker one may go sooner, and the last ones later. A method that has no value for it is given r²SCAN+rVV10's in the fates. Those and the uptakes are a freshly dosed layer's, before any co-reactant. A star marks what is bound to the surface, and ·H a molecule or ligand that has taken up a hydrogen.", "rates": {"about": "Rates are by transition-state theory, from each named method's energies on r²SCAN+rVV10's structures, with a value for each temperature. The spread is the range of the methods' logarithms. rev-vdW-DF2 and optB88-vdW are close kin, so their agreement shows little. Gases are ideal, with their translation, rigid rotation, symmetry number and spin. Calculated vibrations are r²SCAN+rVV10's harmonic ones, of the whole molecule and of the surface's light atoms that it engages. A small imaginary one counts as real, and any under 50 cm⁻¹ is raised to that. Vibrations from the clean face are r²SCAN+rVV10's harmonic ones for the same sort of state without the inhibitor, so they leave out any entropy that crowding takes. Estimated vibrations come from a rule of ours, which turns a gas's rigid motions into soft vibrations and is fitted to calculated ones, so their prefactors are only typical ones. On 919 calculated states, most of them outside that fit, it misses the free energy's thermal part by 12% on average (about 13-fold in a rate at 280 °C), and by far more with bulky ligands, so it's shifted to match a like calculated state where there is one. Every site is taken to cover 0.2 nm², to match the calculated one, to ignore its neighbours and to trap each molecule that strikes it while it's empty. Desorption follows from that by detailed balance. “At once” marks a constant over kT/h, about 10¹³ s⁻¹, where this theory fails and no spread is given. A reaction's rate is how fast an unreacted site is converted for good, if that were its only reaction. A product can fall back until its by-product leaves, or until a further step uses it up, which is assumed to take a second. Only the time that a site spends unreacted is counted, so a rate can exceed that step's. A reaction with no barrier, whose product lies below the bound molecule, is taken straight from the gas, with no wait as that molecule, so its rate is an upper limit. A layer's group that leaves as a molecule counts as lost only once it's in the gas. The rate includes the wait for a molecule, so it can't exceed the collisions, and methods that all reach that limit may still differ on the barrier. Tunnelling, other conformers and a weakly bound molecule's free gliding are left out, so the spread isn't the whole error. These are single steps on an ideal face, and not rates of growth.", "celsius": [250, 400, 550], "pressures_Pa": {"inhibitor": 100, "co-reactant": 100}}, "surfaces": {"Mo(110)": {"is": "bare Mo(110)", "work_function_eV": {"r²SCAN+rVV10": 4.74}}, "Si₃N₄": {"is": "amorphous Si₃N₄ with 4.3 NH₂ and 4.3 NH per nm²", "note": "This is one patch of 1.2 nm² of one glass, whose sites differ from each other and from other patches'. Its top has tetrahedra that share an edge, which may be unusually reactive.", "slab's_band_edges_from_the_vacuum_eV": {"r²SCAN+rVV10": {"highest_filled": -4.53, "lowest_empty": -0.76}, "HSE06-D3(BJ)": {"highest_filled": -5.15, "lowest_empty": -0.75}}}}, "precursor_on_the_clean_surfaces": {"Mo(110)": {"cell": "1.12 nm², 64 atoms before the gas, 3×3 k-points and 510 eV", "doubts": ["Some of these results are doubtful; see the notes after them."], "whole_molecule": {"held_by": "4 bonds between its Mo and the face's Mo and 8 bonds between its Cl and the face's Mo", "shortest_distances_Å": {"its Mo to the face's Mo": 2.58, "its Cl to the face's Mo": 2.41}, "its_most_stretched_bond": "Mo–Cl, by 16%", "bader_charge_of_the_bound_molecule_e": -1.8, "binding_energy_eV": {"r²SCAN+rVV10": -6.78, "rev-vdW-DF2": -6.31, "optB88-vdW": -6.23, "spread": "0.55 eV (8%)"}, "vibrations": "calculated", "desorption": {"log10_prefactor_per_second_at_400_C": 17.4, "log10_rate_constant_per_second": {"r²SCAN+rVV10": [-46.6, -32.3, -23.3], "rev-vdW-DF2": [-42.0, -28.8, -20.4], "optB88-vdW": [-41.3, -28.2, -19.9], "spread": [5.3, 4.1, 3.4]}}}, "fastest_reaction_by_r²SCAN+rVV10_at_400_C": {"equation": "MoCl₅ → MoCl₄* + Cl*", "doubts": ["Some of these results are doubtful; see the notes after them."], "sort": "scission of its Mo–Cl bond", "bader_charge_of_the_gas's_atoms_at_its_end_e": -2.19, "reaction_energy_eV": {"r²SCAN+rVV10": -7.56, "rev-vdW-DF2": -6.98, "optB88-vdW": -6.85, "spread": "0.71 eV (9%)"}, "vibrations": "calculated", "notes_on_the_results": {"doubts": ["No barrier was found on the path to its product, so its rate is an upper limit."]}}, "notes_on_the_results": {"doubts": ["The search for poses also met a reacted state (MoCl₅ → MoCl₃* + Cl* + Cl*) at about -7.7 eV in r²SCAN+rVV10, below the bound molecule and every product on the surface that is given. No path to it is given, so the molecule may be held more firmly than these values and rates suggest."]}}, "Si₃N₄": {"cell": "1.16 nm², 105 atoms before the gas, 1×1 k-points and 510 eV", "doubts": ["Some of these results are doubtful; see the notes after them."], "whole_molecule": {"held_by": "1 bond between its Mo and the face's N and 2 hydrogen bonds between its Cl and the face's H", "shortest_distances_Å": {"its Mo to the face's N": 1.88, "its Cl to the face's H": 2.08}, "its_most_stretched_bond": "Mo–Cl, by 10%", "bader_charge_of_the_bound_molecule_e": -0.68, "binding_energy_eV": {"r²SCAN+rVV10": -2.49, "rev-vdW-DF2": -2.27, "optB88-vdW": -2.47, "HSE06-D3(BJ)": -2.83, "spread": "0.56 eV (22%)"}, "vibrations": "calculated", "desorption": {"log10_prefactor_per_second_at_400_C": 18.3, "log10_rate_constant_per_second": {"r²SCAN+rVV10": [-4.3, 0.8, 3.9], "rev-vdW-DF2": [-2.2, 2.4, 5.2], "optB88-vdW": [-4.1, 0.9, 4.1], "HSE06-D3(BJ)": [-7.5, -1.8, 1.9], "spread": [5.3, 4.2, 3.3]}}}, "fastest_reaction_by_r²SCAN+rVV10_at_400_C": {"equation": "N–H* + MoCl₅ → N–MoCl₄* + HCl", "sort": "exchange of its Cl with the face's N–H", "lengths_at_its_top_Å": {"N–H, parting": 3.25, "Mo–Cl, parting": 3.53, "Mo–N, forming": 1.92}, "vibrations": "calculated", "log10_prefactor_per_second_at_400_C": 12.4, "notes_on_the_results": {"doubts": ["At its path's end the HCl has given its proton to another atom, so its desorption energy includes its forming again."]}}, "other_reactions": [{"equation": "MoCl₅ → MoCl₅*, with new covalent bonds", "r²SCAN+rVV10": {"reaction_energy_eV": -1.59}, "notes_on_the_results": {"doubts": ["At 400 °C its product mostly falls back."]}}], "notes_on_the_results": {"doubts": ["One of the face's protons moved to, or well towards, another atom under the bound molecule. The binding includes that, and no barrier to it was searched for."]}}}, "inhibitor_on_the_clean_surfaces": {"Mo(110)": {"cell": "1.12 nm², 64 atoms before the gas, 3×3 k-points and 510 eV", "whole_molecule": {"held_by": "2 bonds between its I and the face's Mo", "shortest_distances_Å": {"its I to the face's Mo": 2.8}, "its_most_stretched_bond": "C–I, by 5%", "bader_charge_of_the_bound_molecule_e": -0.11, "binding_energy_eV": {"r²SCAN+rVV10": -1.56, "rev-vdW-DF2": -1.41}, "vibrations": "calculated", "desorption": {"log10_prefactor_per_second_at_400_C": 15.9, "log10_rate_constant_per_second": {"r²SCAN+rVV10": [2.0, 5.1, 7.1], "rev-vdW-DF2": [3.4, 6.2, 8.0], "optB88-vdW": [3.5, 6.3, 8.0], "spread": [1.2, 0.9]}}}, "fastest_reaction_by_r²SCAN+rVV10_at_400_C": {"equation": "EtI → I* + C₂H₅*", "doubts": ["Some of these results are doubtful; see the notes after them."], "sort": "scission of its C–I bond", "lengths_at_its_top_Å": {"C–I, parting": 2.59}, "bader_charge_of_the_gas's_atoms_at_its_end_e": -1.0, "barrier_eV": {"r²SCAN+rVV10": 0.09, "rev-vdW-DF2": 0.09, "optB88-vdW": 0.09, "spread": "0.00 eV"}, "top_eV": {"r²SCAN+rVV10": -1.47, "rev-vdW-DF2": -1.31, "optB88-vdW": -1.31, "spread": "0.16 eV (11%)"}, "reaction_energy_eV": {"r²SCAN+rVV10": -3.74, "rev-vdW-DF2": -3.37, "optB88-vdW": -3.26, "spread": "0.48 eV (13%)"}, "vibrations": "calculated and estimated", "log10_prefactor_per_second_at_400_C": 12.0, "notes_on_the_results": {"doubts": ["Another proposed path, which might be lower, came to nothing in DFT."]}}, "log10_rate_of_the_fastest_reaction_per_site_per_second": {"r²SCAN+rVV10": [5.3, 5.2, 5.2], "rev-vdW-DF2": [5.3, 5.2, 5.2], "optB88-vdW": [5.3, 5.2, 5.2], "spread": [0.0, 0.0, 0.0]}, "other_reactions": [{"equation": "EtI → C₂H₅* + I*", "r²SCAN+rVV10": {"reaction_energy_eV": -3.74}, "notes_on_the_results": {"doubts": ["No path was found."]}}]}, "Si₃N₄": {"cell": "1.16 nm², 105 atoms before the gas, 1×1 k-points and 510 eV", "whole_molecule": {"held_by": "no bond or hydrogen bond, going by distances", "shortest_distances_Å": {"its I to the face's H": 2.89}, "bader_charge_of_the_bound_molecule_e": -0.01, "binding_energy_eV": {"r²SCAN+rVV10": -0.6, "rev-vdW-DF2": -0.52, "optB88-vdW": -0.65, "HSE06-D3(BJ)": -0.71, "ωB97M-V": -0.62, "spread": "0.19 eV (32%)"}, "vibrations": "calculated", "desorption": {"log10_prefactor_per_second_at_400_C": 16.1, "log10_rate_constant_per_second": {"r²SCAN+rVV10": [11.7, 12.7, "at once"], "rev-vdW-DF2": [12.4, "at once", "at once"], "optB88-vdW": [11.1, 12.3, 13.0], "HSE06-D3(BJ)": [10.6, 11.9, 12.6], "ωB97M-V": [11.4, 12.5, 13.2], "spread": [1.8, null, null]}}}, "fastest_reaction_by_r²SCAN+rVV10_at_400_C": {"equation": "N–H* + EtI → N–C₂H₅* + HI", "sort": "exchange of its I with the face's N–H", "lengths_at_its_top_Å": {"N–H, parting": 1.01, "C–I, parting": 2.81, "H–I, forming": 2.98, "C–N, forming": 2.2}, "barrier_eV": {"r²SCAN+rVV10": 1.23, "rev-vdW-DF2": 1.17, "optB88-vdW": 1.17, "HSE06-D3(BJ)": 1.38, "ωB97M-V": 1.48, "spread": "0.31 eV (25%)"}, "top_eV": {"r²SCAN+rVV10": 0.63, "rev-vdW-DF2": 0.65, "optB88-vdW": 0.52, "HSE06-D3(BJ)": 0.67, "ωB97M-V": 0.85, "spread": "0.33 eV (52%)"}, "reaction_energy_with_the_by_product_in_the_gas_eV": {"r²SCAN+rVV10": 0.26, "rev-vdW-DF2": 0.22, "optB88-vdW": 0.2, "HSE06-D3(BJ)": 0.2, "ωB97M-V": 0.18, "spread": "0.08 eV (31%)"}, "vibrations": "calculated", "log10_prefactor_per_second_at_400_C": 12.7}, "log10_rate_of_the_fastest_reaction_per_site_per_second": {"r²SCAN+rVV10": [-5.5, -4.0, -2.9], "rev-vdW-DF2": [-5.7, -4.1, -3.1], "optB88-vdW": [-4.5, -2.3], "HSE06-D3(BJ)": [-6.0, -4.3], "ωB97M-V": [-7.7, -5.6, -4.3]}}}, "inhibitor_layers": {"Mo(110)": {"form": "a layer of C₂H₅ and I from EtI, held by C–Mo bonds (EtI → C₂H₅* + I*)", "molecules_in_the_cell": 4, "molecules_per_nm2": 2.6, "height_Å": 3.4, "bonds_to_the_face_of_its_largest_fragment": {"C–Mo": {"for_each_molecule": 4.0, "mean_Å": 2.45}}, "share_of_the_face_hidden_from_above": 0.79, "widest_opening_from_above_Å": 2.0, "widest_opening_with_one_missing_Å": 4.2, "energy_of_adding_the_first_eV": {"r²SCAN+rVV10": -3.95, "rev-vdW-DF2": -3.59, "optB88-vdW": -3.47, "spread": "0.48 eV (12%)"}, "loss_by_heat": {"equation": "C₂H₅* → C₂H₄ + H*", "doubts": ["Some of these results are doubtful; see the notes after them."], "top_eV": {"r²SCAN+rVV10": 0.31, "rev-vdW-DF2": 0.29, "optB88-vdW": 0.33, "spread": "0.04 eV (13%)"}, "note": "In r²SCAN+rVV10 its top is crossed far faster than this, and the rate is set by the escape of what leaves.", "reaction_energy_with_the_by_product_adsorbed_eV": {"r²SCAN+rVV10": -0.01, "rev-vdW-DF2": 0.0, "optB88-vdW": 0.03, "spread": "0.04 eV"}, "reaction_energy_with_the_by_product_in_the_gas_eV": {"r²SCAN+rVV10": 1.22, "rev-vdW-DF2": 1.07, "optB88-vdW": 1.03, "spread": "0.19 eV (16%)"}, "vibrations": "calculated", "log10_rate_per_molecule_per_second": {"r²SCAN+rVV10": [5.8, 8.3, 9.8], "rev-vdW-DF2": [7.3, 9.4, 10.7], "optB88-vdW": [7.9, 9.9, 11.0], "spread": [2.1, 1.2]}, "notes_on_the_results": {"doubts": ["The layer is crowded, in that its weakest molecule gains 0.7 eV less than a lone one in r²SCAN+rVV10. Any one molecule's loss can relieve that, so a fast loss may only thin the layer."]}}, "loss_by_H₂": {"equation": "C₂H₅* + H₂ → C₂H₆ + H*", "doubts": ["Some of these results are doubtful; see the notes after them."], "top_eV": {"r²SCAN+rVV10": 0.43, "rev-vdW-DF2": 0.48, "optB88-vdW": 0.48, "spread": "0.05 eV (12%)"}, "reaction_energy_with_the_by_product_in_the_gas_eV": {"r²SCAN+rVV10": -0.51, "rev-vdW-DF2": -0.5, "optB88-vdW": -0.5, "spread": "0.01 eV (2%)"}, "vibrations": "calculated", "log10_rate_per_molecule_per_second": {"r²SCAN+rVV10": [-1.0, 0.3, 1.0], "rev-vdW-DF2": [-1.3, 0.0, 0.7], "optB88-vdW": [-1.3, 0.0, 0.7], "spread": [0.3, 0.3, 0.3]}, "notes_on_the_results": {"doubts": ["Its saddle is very loose, or another motion's.", "The layer is crowded, in that its weakest molecule gains 0.7 eV less than a lone one in r²SCAN+rVV10. Any one molecule's loss can relieve that, so a fast loss may only thin the layer."]}}}, "Si₃N₄": {"form": "a layer of C₂H₅ from EtI, held by C–N bonds, in place of some of the face's H (EtI + H* → C₂H₅* + HI)", "molecules_in_the_cell": 6, "molecules_per_nm2": 5.2, "height_Å": 2.8, "bonds_to_the_face": {"C–N": {"for_each_molecule": 1.0, "mean_Å": 1.46}}, "share_of_the_face_hidden_from_above": 0.79, "widest_opening_from_above_Å": 2.7, "widest_opening_with_one_missing_Å": 3.1, "face's_protons_left_in_the_cell": {"N–H": 9}, "energy_of_adding_the_first_eV": {"r²SCAN+rVV10": 0.18, "rev-vdW-DF2": 0.14, "optB88-vdW": 0.08, "HSE06-D3(BJ)": 0.11, "ωB97M-V": 0.08, "spread": "0.10 eV (56%)"}, "notes_on_the_results": {"doubts": ["By r²SCAN+rVV10 this form wouldn't be taken up in 100 s at 100 Pa and then stay for a second, between 100 and 300 °C, so the layer may not form.", "At 200 °C, with the inhibitor at 100 Pa and what it gives off at 0.1 Pa, this layer's free energy is about 0.3 eV a cell above that of a layer of 1 molecule, by r²SCAN+rVV10 and a lone molecule's thermal terms. So it would fill only with more of the inhibitor, or less of that gas."]}}}, "precursor_on_a_full_layer": {"Mo(110)": {"note": "These take the layer as given, though r²SCAN+rVV10 doesn't show it to stay at 250 or 400 or 550 °C.", "cell": "1.54 nm², with 120 atoms in the slab and its layer, 2×2 k-points and a cutoff of 510 eV", "doubts": ["Some of these results are doubtful; see the notes after them."], "not_searched": ["No further reaction was searched, since in the learned potential the precursor reacts freely with the face itself.", "The products of scission of its Mo–Cl bond didn't keep their bonds as DFT relaxed them."], "whole_molecule": {"held_by": "bonding of its Mo to the face's Mo and bonding of its Cl to the face's Mo", "shortest_distances_Å": {"its Cl to the face's Mo": 2.45, "its Mo to the face's Mo": 2.67}, "height_of_its_Mo_above_the_undisturbed_layer's_highest_heavy_atom_Å": -0.5, "bader_charge_of_the_bound_molecule_e": -1.79, "binding_energy_eV": {"r²SCAN+rVV10": -4.15, "rev-vdW-DF2": -3.84, "optB88-vdW": -3.98, "spread": "0.31 eV (7%)"}, "vibrations": "estimated", "desorption": {"log10_prefactor_per_second_at_400_C": 18.1, "log10_rate_constant_per_second": {"r²SCAN+rVV10": [-20.6, -11.9, -6.5], "rev-vdW-DF2": [-17.6, -9.6, -4.6], "optB88-vdW": [-19.0, -10.7, -5.5], "spread": [3.0, 2.3, 1.9]}}}, "fastest_reaction_by_r²SCAN+rVV10_at_400_C": {"equation": "MoCl₅ → its products* (Mo–Cl parted)", "doubts": ["Some of these results are doubtful; see the notes after them."], "sort": "the reaction of a pose as DFT relaxed it", "reaction_energy_eV": {"r²SCAN+rVV10": -2.36, "rev-vdW-DF2": -1.86, "optB88-vdW": -2.06, "spread": "0.50 eV (21%)"}, "vibrations": "estimated", "notes_on_the_results": {"doubts": ["No barrier was found on the path to its product. By r²SCAN+rVV10 at 400 °C its product mostly falls back, so its rate rests on the assumed further step, and would be higher if that is quicker.", "That nothing hinders its way from the gas is the learned potential's finding alone.", "Its product has a MoCl₄ with no bond to the face or the layer. Whether that would stay wasn't calculated."]}}, "log10_rate_of_the_fastest_reaction_per_site_per_second": {"r²SCAN+rVV10": [-17.2, -13.4, -11.0], "rev-vdW-DF2": [-19.0, -14.8, -12.1], "optB88-vdW": [-18.5, -14.4, -11.8], "spread": [1.8, 1.1]}, "notes_on_the_results": {"doubts": ["The search moved inhibitors by up to 4.1 Å across the face, and the energies include that. No barrier to those moves was calculated, so the layer may block more than this shows."]}}, "Si₃N₄": "It wasn't calculated, since this layer isn't shown to stay at any of these temperatures, by any of the methods."}, "precursor_on_a_layer_with_one_molecule_missing": {"Mo(110)": {"note": "These take the layer as given, though r²SCAN+rVV10 doesn't show it to stay at 250 or 400 or 550 °C.", "cell": "1.54 nm², with 112 atoms in the slab and its layer, 2×2 k-points and a cutoff of 510 eV", "doubts": ["Some of these results are doubtful; see the notes after them."], "not_searched": ["No further reaction was searched, since in the learned potential the precursor reacts freely with the face itself."], "whole_molecule": {"held_by": "bonding of its Mo to the face's Mo and bonding of its Cl to the face's Mo", "shortest_distances_Å": {"its Cl to the face's Mo": 2.43, "its Mo to the face's Mo": 2.63}, "height_of_its_Mo_above_the_undisturbed_layer's_highest_heavy_atom_Å": -0.4, "bader_charge_of_the_bound_molecule_e": -1.87, "binding_energy_eV": {"r²SCAN+rVV10": -5.13, "rev-vdW-DF2": -4.65, "optB88-vdW": -4.62, "spread": "0.51 eV (10%)"}, "vibrations": "estimated", "desorption": {"log10_prefactor_per_second_at_400_C": 18.1, "log10_rate_constant_per_second": {"r²SCAN+rVV10": [-30.1, -19.3, -12.5], "rev-vdW-DF2": [-25.5, -15.7, -9.6], "optB88-vdW": [-25.1, -15.5, -9.4], "spread": [5.0, 3.8, 3.1]}}}, "fastest_reaction_by_r²SCAN+rVV10_at_400_C": {"equation": "MoCl₅ → MoCl₄* + Cl*", "doubts": ["Some of these results are doubtful; see the notes after them."], "sort": "scission of its Mo–Cl bond", "reaction_energy_eV": {"r²SCAN+rVV10": -5.99, "rev-vdW-DF2": -5.52, "optB88-vdW": -5.46, "spread": "0.53 eV (9%)"}, "vibrations": "from the clean face and estimated", "notes_on_the_results": {"doubts": ["No barrier was found on the path to its product, so its rate is an upper limit.", "That nothing hinders its way from the gas is the learned potential's finding alone.", "The search moved inhibitors by up to 4.8 Å across the face, and the energies include that. No barrier to those moves was calculated, so the layer may block more than this shows."]}}, "log10_rate_of_the_fastest_reaction_per_site_per_second": {"r²SCAN+rVV10": [4.1, 4.1, 4.0], "rev-vdW-DF2": [4.1, 4.1, 4.0], "optB88-vdW": [4.1, 4.1, 4.0], "spread": [0.0, 0.0, 0.0]}, "other_reactions": [{"equation": "MoCl₅ → its products* (Mo–Cl parted)", "doubts": ["Some of these results are doubtful; see the notes after them."], "r²SCAN+rVV10": {"reaction_energy_eV": -4.75}, "notes_on_the_results": {"doubts": ["No barrier was found.", "At 400 °C its product mostly falls back.", "That nothing hinders its way from the gas is the learned potential's finding alone."]}}], "notes_on_the_results": {"doubts": ["The search moved inhibitors by up to 3.0 Å across the face, and the energies include that. No barrier to those moves was calculated, so the layer may block more than this shows."]}}, "Si₃N₄": "It wasn't calculated, since this layer isn't shown to stay at any of these temperatures, by any of the methods."}, "comparison": {"about": "These are calculated steps on ideal slabs, and no forecast of whether or where a film grows, even where the methods agree. A rule that we built on such steps called 22 of 50 published cases of selective deposition rightly (44%), where always saying “no selectivity” gets 25. What follows comes from the same states as the rates above. The precursor's uptake is how often an empty site gains it for at least a second. Where the bound molecule stays that long, every collision is assumed to count, less any that a calculated saddle before that state turns back. Otherwise it's the collisions times the chance of its likeliest reaction that leaves its central atom there. It has a range where a product can fall back or carry that atom off, or where the whole molecule, if it ignored its neighbours, would fill most sites but leaves within a second, as the further step that uses that state up takes a second or no time. Where r²SCAN+rVV10 has a by-product leave within that second, its calculated exit is the further step, and gives no range. By our own criterion the inhibitor stays where a lone molecule takes the layer's form within 100 s at 100 Pa, and then can't return to the gas within a second. A form that loses an H to a metal, or an acidic one to a bare metallic nitride's N or a metal's adsorbed O (whose hop to the metal is assumed), stays instead unless it's over 0.2 eV uphill in free energy, with that H adsorbed or gone as H₂ at 0.1 Pa, and always where we lack the H's energy. The layer is then taken to be complete, unless heat removes one of its molecules, or takes one over the top of a scission on a metal (other than a β hydrogen's), within a second, which may only thin it, and the precursor then has no rate. Nor has it where a form that wouldn't last crosses such a top, or loses one of two fragments other than H, sooner than it returns to the gas. Otherwise, where no form stays the surface is taken to be clean, though a few molecules may still break there, and where only another form does, whose layer wasn't calculated, the precursor has no rate. A layer is full by our own cut-off on what a further molecule gains, and a missing molecule's site is as it was before the inhibitor came. Further bonds, cross-links and reactions of a molecule's leftover ligands are left out, and only a few sorts of loss were searched. A form that has given off a by-product is assumed not to return, though on a hydroxylated oxide it might, by taking a neighbouring OH's proton.", "the_inhibitor's_fate": {"Mo(110)": {"r²SCAN+rVV10": ["thins or decomposes", "thins or decomposes", "thins or decomposes"], "rev-vdW-DF2": ["thins or decomposes", "thins or decomposes", "thins or decomposes"], "optB88-vdW": ["thins or decomposes", "thins or decomposes", "thins or decomposes"]}, "Si₃N₄": {"r²SCAN+rVV10": ["reacts too slowly to stay", "reacts too slowly to stay", "reacts too slowly to stay"], "rev-vdW-DF2": ["reacts too slowly to stay", "reacts too slowly to stay", "reacts too slowly to stay"], "optB88-vdW": ["reacts too slowly to stay", "reacts too slowly to stay", "reacts too slowly to stay"], "HSE06-D3(BJ)": ["reacts too slowly to stay", "reacts too slowly to stay", "reacts too slowly to stay"], "ωB97M-V": ["reacts too slowly to stay", "reacts too slowly to stay", "reacts too slowly to stay"]}}, "log10_of_the_precursor's_uptake_on_Mo(110)_over_that_on_Si₃N₄": {"without the inhibitor": {"r²SCAN+rVV10": [0.0, 0.1, 0.5], "rev-vdW-DF2": [0.0, 0.5, "0.4 to 1.4"], "optB88-vdW": [0.0, 0.0]}}, "at_400_C": {"the inhibitor": "By r²SCAN+rVV10, on Mo(110) the inhibitor thins or decomposes, and on Si₃N₄ it reacts too slowly to stay. On Mo(110) heat removes a better-held molecule of the layer in about 10^-8 s (C₂H₅* → C₂H₄ + H*, +1.2 eV). What that leaves can differ from the calculated gap. On Mo(110) H₂ removes a better-held molecule of the layer in very roughly 10^0 s (C₂H₅* + H₂ → C₂H₆ + H*, -0.5 eV), which may only thin it, as it's crowded. What that leaves can differ from the calculated gap. On Si₃N₄ the inhibitor would react in about 10^4.0 s, so a longer dose or a slightly lower barrier would leave some of it.", "without the inhibitor": "By r²SCAN+rVV10, on Mo(110) the precursor binds by 6.8 eV and stays, and is assumed to be taken up at every collision, which is an upper limit, as any barrier on its way in is left out. On Si₃N₄ the precursor is taken up by reacting (N–H* + MoCl₅ → N–MoCl₄* + HCl), at about 10^4 s⁻¹. On Si₃N₄ that uptake is an empty site's, but most sites hold the whole molecule, and so react at about 10^2 s⁻¹. Its calculated uptake is within tenfold on the two by all 3 methods. It's over 1 s⁻¹ on both by all 3 methods."}}, "run_times": {"about": "Measured hours of all the calculations that this pair draws on, most of which other records share. A card is a GPU.", "programs": ["dft", "dft", "PET-MAD-S 1.6.0", "simple-dftd3 1.7"], "r²SCAN+rVV10": {"core_hours": 1746.25}, "rev-vdW-DF2": {"core_hours": 106.95}, "optB88-vdW": {"core_hours": 115.71}, "HSE06-D3(BJ)": {"core_hours": 9.94, "card_hours": 0.07}, "ωB97M-V": {"core_hours": 28.25, "card_hours": 0.01}, "searches, and other runs": {"core_hours": 340.42, "card_hours": 0.15}}}